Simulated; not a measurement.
{"formula": "Sr2ZrPt4Sn3", "space_group": "P-4m2", "property": "Mössbauer parameters", "of": {"nucleus": "119Sn"}, "method": {"name": "r²SCAN", "program": "dft", "known_error": "In our tests its isomer shifts missed 27 measured ones by 0.12 mm/s on average, and its splittings were typically a quarter off, and too large for tin(II)."}, "notes": ["The parameters are for atoms at rest. Velocities are for the γ ray of 23.87 keV. The splitting has the sign of eQVzz, for the excited level's tabulated quadrupole moment Q of −132 mb (Stone, IAEA, INDC(NDS)-0833, 2021). A site's number counts its element's sites in the structure's order.", "The isomer shift is against CaSnO₃ or SnO₂, from the density at the nucleus by a straight line that is fitted to the measured shifts of 27 sites. How well it ranks similar crystals hasn't been tested.", "Spin–orbit coupling is left out, which can move the gradients at and beside Pt and Sn. In our tests it moved some heavy elements' by next to nothing, and Bi's in Bi₂Se₃ by over half."], "values": {"sites": {"Sn1": {"isomer_shift_mm_per_s": 1.47, "quadrupole_splitting_mm_per_s": -0.42, "Vzz_1e21_V_per_m2": 5.01, "asymmetry": 0, "Vzz_axis": "along c"}, "Sn2": {"isomer_shift_mm_per_s": 1.63, "quadrupole_splitting_mm_per_s": 0.3, "Vzz_1e21_V_per_m2": -3.57, "asymmetry": 0.01, "Vzz_axis": "along c (towards a neighbouring Pt)"}}, "mean_isomer_shift_mm_per_s": 1.58}, "structure": {"cell": {"a": 4.596, "c": 10.978}, "sites": [["Sr", "2g", 0, 0.5, 0.264], ["Zr", "1a", 0, 0, 0], ["Pt", "1c", 0.5, 0.5, 0.5], ["Pt", "1d", 0, 0, 0.5], ["Pt", "2g", 0, 0.5, 0.8653], ["Sn", "1b", 0.5, 0.5, 0], ["Sn", "2g", 0, 0.5, 0.6245]], "relaxed_in": "r²SCAN", "starting_structure": "a calculated one from the Alexandria database"}, "ground_state": {"method": "r²SCAN", "program": "dft", "energy_above_hull_meV_per_atom": 101, "magnetic_order": "none"}, "notes_on_the_results": {"notes": ["By Löwdin's projections, Sn1's valence shell holds 1.35 s and 3.05 p electrons, of which the p orbital along the axis of Vzz holds 0.99 electrons, and the two across it 1.03 each on average; Sn2's valence shell holds 1.35 s and 2.84 p electrons, of which the p orbital along the axis of Vzz holds 0.95 electrons, and the two across it 0.95 each on average. These counts move charge from anions to cations, so they compare only between sites with like neighbours, and to about 0.03 electron. In our tests an imbalance of under 0.2 electron followed the gradient poorly. In a few test crystals an s electron was worth about +3.6 mm/s of shift, and a p electron −0.4."]}, "run_times": {"this_property": ["r²SCAN single point with electric field gradients (10 atoms, 1,620 k-points): 25 s on 16 vCPUs (Intel Xeon).", "r²SCAN single point with electric field gradients (10 atoms, 784 k-points): 1.8 min on 4 vCPUs (Intel Xeon).", "r²SCAN single point (10 atoms, 384 k-points): 78 s on 4 vCPUs (Intel Xeon).", "Together these used 19 vCPU-minutes."]}}